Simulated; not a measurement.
{"formula": "Tl3Sm2HoTe6", "space_group": "C2/m", "property": "relaxed structure and formation energy", "method": {"name": "r²SCAN+rVV10", "program": "our DFT code"}, "notes": ["A learned potential took the relaxation's first steps, and DFT finished it. No distortion of lower symmetry was looked for, except any that an order of spins or orbitals brings, so the crystal may be unstable against one.", "The values with spin–orbit coupling rest on a further run, with no atom moved. All the others leave it out. In our tests on six compounds, our DFT code and VASP differed by 0.01 eV per atom on average in the coupling's effect on the formation energy.", "The hull is built from a list of measured and predicted phases of these elements, in the same method. Most of those were relaxed by a learned potential and then loosely by DFT, which in a few left the potential's cell as it was.", "A label such as Tl1 counts that element's sites, in the structure's order.", "Our list of phases has no other structure of this formula, so none was compared.", "Sm and Ho are calculated as trivalent, with their 4f electrons held in the core, so those moments and levels are left out. Their PAW files are pslibrary's, regenerated with an added f projector that was set by agreement with VASP.", "Holding 4f in the core leaves false steps in formation energy from one lanthanide to the next. The energy above the hull mostly cancels these steps. A frozen 4f shell overstates the lanthanides' contraction. In our r²SCAN tests against measured cells, insulators' volumes were typically 2% too large with Pr or Nd and 1 to 2% too small with Dy to Tm, against 0.5% too large with Y, La or Lu. Sm's empty 4f level may really lie below the conduction band, and narrow the gap.", "Without spin–orbit coupling, a narrow gap in r²SCAN+rVV10 of a compound of Sb, Te, Hg or Tl can be too wide as well as too narrow.", "With spin–orbit coupling a gap in r²SCAN+rVV10 is usually too narrow, so it needn't be nearer the real one than the gap without.", "Its values with spin–orbit coupling are our DFT code's without it, plus the changes that VASP finds in r²SCAN, since our DFT code can't add it with our PAW files that hold 4f electrons in the core."], "structure": {"cell": {"a": 7.701, "b": 13.337, "c": 8.482, "beta": 107.61}, "sites": [["Tl", "2a", 0, 0, 0], ["Tl", "4g", 0, 0.3312, 0], ["Sm", "4h", 0, 0.1663, 0.5], ["Ho", "2d", 0, 0.5, 0.5], ["Te", "4i", 0.2459, 0, 0.7195], ["Te", "8j", 0.2362, 0.3363, 0.7176]], "relaxed_in": "r²SCAN+rVV10", "before_relaxation": {"source": "a calculated one from the Alexandria database", "space_group": "C2/m", "cell": {"a": 7.788, "b": 13.487, "c": 8.585, "beta": 107.6}, "sites": [["Tl", "2a", 0, 0, 0], ["Tl", "4g", 0, 0.3317, 0], ["Sm", "4h", 0, 0.1664, 0.5], ["Ho", "2d", 0, 0.5, 0.5], ["Te", "4i", 0.2449, 0, 0.717], ["Te", "8j", 0.2356, 0.3362, 0.7155]]}}, "values": {"formation_energy_eV_per_atom": -1.243, "energy_above_hull_meV_per_atom": 1, "band_gap_eV": 0.71, "gap_is_direct": false, "least_direct_gap_eV": 1.44, "density_g_per_cm3": 7.38, "volume_Å3_per_atom": 34.6, "magnetic_order_without_4f_moments": "none", "formation_energy_with_spin_orbit_eV_per_atom": -1.205, "band_gap_with_spin_orbit_eV": 0.59, "least_direct_gap_with_spin_orbit_eV": 1.22, "dimensions_of_bonding": 3, "is_polar": false, "nearest_neighbours_Å": {"Ho–Te": 3.07, "Sm–Te": 3.13, "Tl–Te": 3.42}, "neighbours": {"Tl1": "6 Te (4 at 3.42 and 2 at 3.46 Å) [TlTe₆ octahedron, angles 79 to 101°]", "Tl2": "6 Te (2 at 3.42, 2 at 3.43 and 2 at 3.45 Å) [TlTe₆ octahedron, angles 79 to 100°]", "Sm": "6 Te (4 at 3.13 and 2 at 3.14 Å) [SmTe₆ octahedron]", "Ho": "6 Te (4 at 3.07 and 2 at 3.08 Å) [HoTe₆ octahedron]", "Te1": "1 Ho at 3.08 Å, 2 Sm at 3.14 Å and 3 Tl (2 at 3.43 and 1 at 3.46 Å)", "Te2": "1 Ho at 3.07 Å, 2 Sm at 3.13 Å and 3 Tl (2 at 3.42 and 1 at 3.45 Å)"}, "lowest_mixture_of_other_formulas": [{"formula": "TlSmTe2", "space_group": "R-3m", "share_of_atoms": 0.667, "formation_energy_eV_per_atom": -1.253, "structure_is_from": "the Materials Project"}, {"formula": "TlHoTe2", "space_group": "R-3m", "share_of_atoms": 0.333, "formation_energy_eV_per_atom": -1.228, "structure_is_from": "the Materials Project"}], "energy_above_that_mixture_meV_per_atom": 1}, "notes_on_the_results": {"notes": ["Through its 6 Te, each Tl shares edges with 6 Tl, 4 Sm and 2 Ho, and corners with 4 Sm and 2 Ho. Through its 6 Te, Sm shares edges with 6 Tl, 3 Sm and 3 Ho, and corners with 6 Tl. Through its 6 Te, Ho shares edges with 6 Tl and 6 Sm, and corners with 6 Tl.", "The formation energy is relative to hcp Tl, rhombohedral Sm, hcp Ho (taken without spin, though weak 5d moments would lower that metal by about 20 meV per atom in r²SCAN with 4f frozen) and trigonal Te.", "No moments survive from a start with parallel spins.", "The band gap is indirect, from the zone-boundary point k = (0, 0, 0.5) to the zone-boundary point k = (0.5, 0.5, −0.5). The least direct gap lies at a point near k = (0, 0.1, 0.5). Here k is in the reciprocal axes of the conventional cell.", "In VASP's r²SCAN, the gap with spin–orbit coupling is 0.63 eV, against 0.75 eV without it. Its band edges weren't searched for again with spin–orbit coupling, so its gap with that may be too wide."], "on_the_method": {"known_error": "On compounds with a large volume per atom in our tests, it missed measured formation enthalpies by 0.06 eV per atom and volumes by 1.7% on average. Its competing phases and elements may have used any of our builds. Put on one zero, their energies agreed within 0.13 meV per atom in nine of ten, but about one magnetic run in fifty ended in another state."}}, "run_times": {"relaxation_and_ground_state": ["The learned potential PET-OMat, first guess at the structure, which DFT may not use (12 atoms): 10 s on 4 vCPUs (Intel Xeon).", "Our DFT code, r²SCAN+rVV10 single point (12 atoms, 3×3×3 k-mesh, spin-polarised): 73 s on 4 vCPUs (Intel Xeon).", "Our DFT code, r²SCAN+rVV10 relaxation, 2 runs (12 atoms): 12 s (3×3×3 k-mesh, 5 steps) and 18 s (100 k-points, 2 steps) on 16 vCPUs (Intel Xeon).", "Our DFT code, r²SCAN+rVV10 single point with band energies, 3 runs (12 atoms, 63 k-points): from 13 s (bands at 17 k-points) to 20 s (bands at 45 k-points) on 16 vCPUs (Intel Xeon), summing to 49 s."]}}